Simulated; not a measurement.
{"formula": "RbMnRuAs2", "space_group": "I-4m2", "property": "relaxed structure and formation energy", "method": {"name": "r²SCAN", "program": "dft", "known_error": "On magnetic metals in our tests, it missed measured formation enthalpies by 0.08 eV per atom and volumes by 2% on average. Its competing phases and elements may have used any of our builds. Put on one zero, their energies agreed within 0.13 meV per atom in nine of ten, but about one magnetic run in fifty ended in another state."}, "notes": ["A learned potential took the relaxation's first steps, and DFT finished it. No distortion of lower symmetry was looked for, except any that an order of spins or orbitals brings, so the crystal may be unstable against one.", "The hull is built from a list of measured and predicted phases of these elements, in the same method. Most of those were relaxed by a learned potential and then loosely by DFT, which in a few left the potential's cell as it was.", "In our tests the cohesive energies of 22 transition metals missed by 0.4 eV per atom on average, and a compound carries its elements' errors in proportion.", "The states at the Fermi level are averaged over about 0.1 eV.", "Our list of phases has no other structure of this formula, so none was compared.", "r²SCAN can give a metal moments that are too large, or that the real one lacks, and can choose the wrong order."], "caution": "Some of these results are doubtful; see the notes after them.", "values": {"formation_energy_eV_per_atom": -0.505, "energy_above_hull_meV_per_atom": 43, "cohesive_energy_eV_per_atom": 3.71, "band_gap_eV": 0.0, "states_at_fermi_level_per_eV_per_atom": 0.52, "unenhanced_sommerfeld_coefficient_mJ_per_K2_per_mol_of_atoms": 1.24, "density_g_per_cm3": 5.74, "volume_Å3_per_atom": 22.64, "magnetic_order": "ferromagnetic", "kind_of_order_is_decided_in_this_method": false, "net_moment_μB_per_formula_unit": 2.58, "dimensions_of_bonding": 3, "is_polar": false, "nearest_neighbours_Å": {"Mn–As": 2.45, "Ru–As": 2.45, "Rb–As": 3.55}, "neighbours": {"Rb": "8 As at 3.55 Å [RbAs₈ cube]", "Mn": "4 As at 2.45 Å and 4 Ru at 2.78 Å [MnAs₄ tetrahedron]", "Ru": "4 As at 2.45 Å and 4 Mn at 2.78 Å [RuAs₄ tetrahedron]", "As": "2 Mn at 2.45 Å, 2 Ru at 2.45 Å and 4 Rb at 3.55 Å"}, "shortest_distances_of_other_pairs_Å": {"Rb–Rb": 3.93, "Mn–Mn": 3.93, "Ru–Ru": 3.93}, "lowest_mixture_of_other_formulas": [{"formula": "RbMn2As2", "space_group": "I4/mmm", "share_of_atoms": 0.5, "formation_energy_eV_per_atom": -0.614, "structure_is_by_analogy": true}, {"formula": "RbRu2As2", "space_group": "I4/mmm", "share_of_atoms": 0.5, "formation_energy_eV_per_atom": -0.483, "structure_is_from": "the Materials Project"}], "energy_above_that_mixture_meV_per_atom": 43}, "structure": {"cell": {"a": 3.931, "c": 14.65}, "sites": [["Rb", "2a", 0, 0, 0], ["Mn", "2c", 0, 0.5, 0.25], ["Ru", "2d", 0, 0.5, 0.75], ["As", "4e", 0, 0, 0.3497]], "relaxed_in": "r²SCAN", "before_relaxation": {"source": "a calculated one from the Open Quantum Materials Database", "space_group": "I-4m2", "cell": {"a": 3.926, "c": 14.712}, "sites": [["Rb", "2a", 0, 0, 0], ["Mn", "2c", 0, 0.5, 0.25], ["Ru", "2d", 0, 0.5, 0.75], ["As", "4e", 0, 0, 0.3495]]}}, "notes_on_the_results": {"notes": ["Through its 4 As, Mn shares edges with 4 Ru, and corners with 4 Mn (Mn–As–Mn 107°). Through its 4 As, Ru shares edges with 4 Mn, and corners with 4 Ru (Ru–As–Ru 107°). That count leaves out Rb.", "The formation energy is relative to bcc Rb, antiferromagnetic δ-Mn (lower in r²SCAN than its usual form), hcp Ru and black As (not its usual form).", "The magnetic order is undecided, since the lowest states are too close to rank with confidence."]}, "run_times": {"relaxation_and_ground_state": ["The learned potential PET-OMat, first guess at the structure, which DFT may not use (5 atoms): 9 s on 4 vCPUs (AMD EPYC).", "r²SCAN single point, 8 runs (spin-polarised): from 14 s (5 atoms, 72 k-points) to 54 s (10 atoms, 200 k-points, light settings) on 4 vCPUs (Intel Xeon), summing to 3.8 min.", "r²SCAN single point, 3 runs (spin-polarised): from 25 s (10 atoms, 392 k-points) to 64 s (20 atoms, 144 k-points, light settings) on 16 vCPUs (Intel Xeon), summing to 2.0 min.", "r²SCAN relaxation, 2 runs (spin-polarised): 24 s (5 atoms, 400 k-points, 4 steps) and 37 s (10 atoms, 392 k-points, 5 steps) on 16 vCPUs (Intel Xeon).", "r²SCAN single point with band energies (5 atoms, 784 k-points, bands at 172 k-points, spin-polarised): 26 s on 16 vCPUs (Intel Xeon).", "Together these used 71 vCPU-minutes."]}}